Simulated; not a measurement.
{"title": "HF splitting its H–F bond, from starts over Ga and As, on bare GaAs(110)", "sort": "an etchant's dissociation", "process": "chemical etching, by neutral molecules or atoms in a vacuum, with no ions, light or solvent", "equation": "the surface + HF(g) → F (on 1 Ga) + H (on 1 As)", "notation": "A star marks an atom that is bound to the rest of the solid, a dot a dangling bond, and (g) one molecule or atom in the gas.", "surface": "bare GaAs(110).", "molecules": ["HF, hydrogen fluoride"], "series": [{"series": "A molecule parts over two of the surface's atoms (the proton's relay: none; the surface: bare GaAs(110); the atoms to which its halves are drawn: Ga and As)", "what_changes": "the etchant", "here": "HF"}, {"series": "A molecule parts over two of the surface's atoms (the etchant: HF; the proton's relay: none; the atoms to which its halves are drawn: a cation and As)", "what_changes": "the surface and its site", "here": "bare GaAs(110); Ga and As"}, {"series": "A molecule parts over two of the surface's atoms (the etchant: HF; the proton's relay: none; the surface: bare GaAs(110); the atoms to which its halves are drawn: Ga and As; the earlier steps' gas: HF)", "what_changes": "the number of earlier steps on that atom", "here": "0"}], "method": {"slab": "The slab was cut from the bulk crystal, with 5 atomic layers and a bare, relaxed back. The lowest 2 are held. For this record DFT relaxed all but the 24 held atoms of the slab's 60 (Ga₃₀As₃₀), in a periodic cell of 11.98 by 11.30 Å at 90° (1.35 nm²) that is 22.5 Å high. The cell's sides and the held atoms' places were set beforehand, with our DFT code, another plane-wave PAW code.", "dft": "Plane-wave PAW DFT in VASP 6.6.1, with a cutoff of 500 eV, a 2×2 mesh of k-points shifted from Γ by 0.5 and 0.5 of a step, Gaussian smearing of 0.01 eV and a dipole correction. Each gas is one molecule in a box, at the same cutoff. The PAW datasets are VASP's As_GW, As_d, F_GW_new, Ga_d and H_GW, whose projectors are applied in real space on slabs. Of an element's two, the one with the d shell as valence is for its atoms in the bonds that the search named, those that leave, those bound to N, O or F before the step, and a gas's. Structures were converged on r²SCAN+rVV10's own forces, to 0.03 eV/Å unless a doubt says otherwise, by our optimiser, in which a learned potential only chooses the next point. Each energy is then a single point from a fresh start, with its total moment held at a whole number. Where a closed shell on a slab had orbitals that polarise easily, or a narrow gap, a start with opposed moments was tried too, and a triplet if that won, if the gap was narrow or, in r²SCAN+rVV10, if one atom had filled and empty levels close together. A molecule with a small gap was tried at other total moments. Other methods began from r²SCAN+rVV10's moments, and on a slab kept an open shell's total. The lowest state is given, and that search can miss a lower one. The values in HSE06-D3(BJ), rev-vdW-DF2 and RPBE are such single points on r²SCAN+rVV10's structures, and not those methods' own minima or saddles. RPBE has no dispersion term, so can put a state that dispersion binds, as it does a large adsorbed molecule, far too high. Short launches in RPBE start each run, seed its spins, and print the charges of r²SCAN+rVV10's orbitals, which they then hold still. Their energies and forces, of which VASP can warn, aren't used. HSE06's exact exchange is on VASP's coarser grid (PRECFOCK = Fast), which by an estimate puts about 1% of such cases off by 0.02 to 0.05 eV, or over 10% of a small value.", "search": "Paths were searched with the potential PET-MAD (PET-MAD-S 1.6, learned from r²SCAN without spin), with D3(BJ) added. From 4 choices of reacting atoms it relaxed 98 poses with the bonds half made, tried to climb from 4 of them to saddles, and drove the bonds from 10 other starts, and found 14 paths, repeats included. The choices were of these sorts: over two bonded atoms; over two atoms that aren't bonded. 4 of the lowest paths were then tried in DFT. The record gives one that runs downhill from the gas if there is one, and otherwise the lowest, preferring those without side reactions. Each saddle has a negative curvature in DFT, and was followed down on both sides. A lower path, or another reaction altogether, may exist. Any barrier between the gas and the path's start wasn't searched for in DFT. Beside those counts, a second search from 24 new starts, with another learned potential, offered DFT two further paths.", "zero_point_terms": "They are harmonic, from the vibrations of 10 atoms at and around the reacting bonds, with all the others held. DFT's are from central differences of 0.03 Å, which soften the turning of an X–H, so that a free H₂'s or HF's reads up to about 200i cm⁻¹. "}, "known_errors": ["This sort of step hasn't been checked against measurements. Where 17 saddles from the same search were set against experiments, mostly for small molecules on silicon and metals, r²SCAN+rVV10's energy from the gas was off by 0.38 eV on average (70% of their mean size), and too low in 16. These checks, and any counts of repeated searches, are from calculations in our DFT code, another code. The quickest 26 of 28 steps that were searched afresh in both codes had the same sort of outcome, though in one a search found only a part of the path. Their r²SCAN+rVV10 barriers and other energies differed by a mean 0.018 eV (under 2%), and by at most 0.05 eV but for two reaction energies (0.13 and 0.28 eV), whose searches probably found different products. The other 2 weren't compared.", "In a random 44 steps with a whole barrier, a harder search from another seed moved that by a mean 0.04 eV (3%), and lowered no highest saddle by over 0.05 eV, but in two it found only a barrier 0.3 or 0.5 eV (5 or 48%) higher. Of eight with a partial or stray path, it lowered one by 1.05 eV (75% of those barriers' mean). Of 11 with no barrier, it gave a saddle in one. ", "Energies are electronic ones, extrapolated to no smearing, with no zero-point, thermal or entropy terms and no spin–orbit coupling. They hold for this slab and coverage, and the slab's size wasn't varied for this case."], "reacting_bonds": {"mechanism_searched": "The molecule's F is drawn towards Ga, but may end elsewhere. Its H is drawn towards As, but may end elsewhere.", "site_and_mechanism": "over two atoms that aren't bonded", "bonds_to_break": ["F61–H62"], "pairs_that_the_search_drew_together": ["Ga49–F61", "As56–H62"]}, "outcome": "One saddle was found on the path.", "values": [{"quantity": "barrier", "definition": "The energy of the saddle less that of the path's start.", "eV": {"r²SCAN+rVV10": 0.33, "HSE06-D3(BJ)": 0.43, "rev-vdW-DF2": 0.28, "RPBE": 0.36}, "agreement": "The slab's 3 methods with dispersion span 0.15 eV, or 45% of r²SCAN+rVV10's value.", "zero_point_term_to_add_eV": {"r²SCAN+rVV10": -0.13}}, {"quantity": "saddle's energy from the gas", "definition": "The energy of the saddle less that of the reactants apart. It's negative where the saddle lies below the gas's level.", "eV": {"r²SCAN+rVV10": -0.25, "HSE06-D3(BJ)": -0.06, "rev-vdW-DF2": -0.2, "RPBE": 0.14}, "agreement": "The slab's 3 methods with dispersion agree on the sign, and span 0.19 eV, or 76% of r²SCAN+rVV10's value. RPBE, without dispersion, has the opposite sign to r²SCAN+rVV10.", "zero_point_term_to_add_eV": {"r²SCAN+rVV10": -0.08}}, {"quantity": "reverse barrier", "definition": "The energy of the saddle less that of the path's end.", "eV": {"r²SCAN+rVV10": 0.44, "HSE06-D3(BJ)": 0.49, "rev-vdW-DF2": 0.39, "RPBE": 0.45}, "agreement": "The slab's 3 methods with dispersion span 0.10 eV, or 23% of r²SCAN+rVV10's value.", "zero_point_term_to_add_eV": {"r²SCAN+rVV10": -0.08}}, {"quantity": "adsorption energy", "definition": "The energy of the path's start less that of the reactants apart. It's negative where the gas binds, before it reacts. Only places near the reacting sites were searched.", "eV": {"r²SCAN+rVV10": -0.58, "HSE06-D3(BJ)": -0.49, "rev-vdW-DF2": -0.48, "RPBE": -0.22}, "agreement": "The slab's 3 methods with dispersion agree on the sign, and span 0.10 eV, or 17% of r²SCAN+rVV10's value. RPBE, without dispersion, has the same sign as r²SCAN+rVV10.", "zero_point_term_to_add_eV": {"r²SCAN+rVV10": 0.05}}, {"quantity": "reaction energy", "definition": "The energy of the path's end less that of the reactants apart. It's negative where the step releases energy. The product is the minimum in which this path ends, and may not be the lowest.", "eV": {"r²SCAN+rVV10": -0.69, "HSE06-D3(BJ)": -0.55, "rev-vdW-DF2": -0.59, "RPBE": -0.31}, "agreement": "The slab's 3 methods with dispersion agree on the sign, and span 0.14 eV, or 20% of r²SCAN+rVV10's value. RPBE, without dispersion, has the same sign as r²SCAN+rVV10.", "zero_point_term_to_add_eV": {"r²SCAN+rVV10": 0.0}}, {"quantity": "reaction energy to the lowest product found", "definition": "The energy of the same bond's splitting, to the lowest product of a separate search over sites and conformers, which a learned potential proposed and DFT relaxed. No path to that product was calculated. This case's series take this value. Its route or site: over two bonded atoms. In it Ga49 is bonded to F61, As59, As43 and As55; As55 is bonded to H62, Ga51, Ga40 and Ga49; F61 is bonded to Ga49; H62 is bonded to As55.", "eV": {"r²SCAN+rVV10": -0.93, "HSE06-D3(BJ)": -0.82, "rev-vdW-DF2": -0.79, "RPBE": -0.51}, "agreement": "The slab's 3 methods with dispersion agree on the sign, and span 0.14 eV, or 15% of r²SCAN+rVV10's value. RPBE, without dispersion, has the same sign as r²SCAN+rVV10."}], "rate_constants": {"about": "log₁₀ of rates in s⁻¹ over one saddle at one site, by harmonic transition-state theory. Each takes its method's energies, and r²SCAN+rVV10's quantum vibrations of the atoms that the zero-point terms cover, with those under 50 cm⁻¹ raised to that. The spread is that of the methods with dispersion. It isn't the whole error, since tunnelling, other paths, anharmonic motion and the other atoms' entropy are left out. None is given where a barrier is too low for the theory, or from a molecule that the method binds by under 3kT. They haven't been checked against measurements, and aren't rates of growth or etching.", "tables": [{"of": "From the gas over the saddle. It's for a free site and an ideal gas at 1 Torr, and holds while adsorbed molecules mostly desorb again. None is given where they would mostly fill the site.", "rates": [{"celsius": 250, "log10_per_second": {"r²SCAN+rVV10": null, "HSE06-D3(BJ)": 4.1, "rev-vdW-DF2": null, "RPBE": 2.2}}, {"celsius": 600, "log10_per_second": {"r²SCAN+rVV10": 4.7, "HSE06-D3(BJ)": 3.6, "rev-vdW-DF2": 4.5, "RPBE": 2.5}, "spread_in_decades": 1.1}]}, {"of": "From the path's start over the saddle. The molecule can desorb instead, so this doesn't rank gases by how readily they react.", "rates": [{"celsius": 25, "log10_per_second": {"r²SCAN+rVV10": 8.8, "HSE06-D3(BJ)": 7.1, "rev-vdW-DF2": 9.7, "RPBE": 8.3}, "spread_in_decades": 2.6}, {"celsius": 250, "log10_per_second": {"r²SCAN+rVV10": 10.3, "HSE06-D3(BJ)": 9.3, "rev-vdW-DF2": 10.8, "RPBE": 10.0}, "spread_in_decades": 1.5}, {"celsius": 600, "log10_per_second": {"r²SCAN+rVV10": 11.1, "HSE06-D3(BJ)": 10.6, "rev-vdW-DF2": 11.4, "RPBE": null}, "spread_in_decades": 0.8}]}, {"of": "Backwards from the path's end over the saddle.", "rates": [{"celsius": 25, "log10_per_second": {"r²SCAN+rVV10": 6.1, "HSE06-D3(BJ)": 5.2, "rev-vdW-DF2": 7.0, "RPBE": 5.9}, "spread_in_decades": 1.8}, {"celsius": 250, "log10_per_second": {"r²SCAN+rVV10": 8.8, "HSE06-D3(BJ)": 8.3, "rev-vdW-DF2": 9.3, "RPBE": 8.7}, "spread_in_decades": 1.0}, {"celsius": 600, "log10_per_second": {"r²SCAN+rVV10": 10.3, "HSE06-D3(BJ)": 10.0, "rev-vdW-DF2": 10.6, "RPBE": 10.2}, "spread_in_decades": 0.6}]}]}, "states": {"about": "All of these are r²SCAN+rVV10's, unless a key names another method. An atom's number is its place in the cell, and a bonded neighbour is any atom within about 1.3 times the sum of the covalent radii, which at a saddle can be a mere contact. Energies count from the surface before the step, with any arriving gas far away. An imaginary wavenumber is from DFT's curvature along a direction that the optimiser's model gave, so its size is roughly a lower limit. Stiff vibrations are the harmonic ones above 1300 cm⁻¹, of the atoms around the reacting bonds alone. A slab's gap and edges are those of the whole thin slab at its k-points, surface states and underside included, so they aren't the material's own. Those points omit Γ, so they can overstate even the slab's gap, and serve only to compare states. Where a molecule has no bound empty level, its LUMO is a state of its box. The dipole is the whole cell's, and is positive where its positive end is on top. Bader's charges are from VASP's smooth valence density, in basins that critic2 found, and in tests lay up to 0.23 e from those of our DFT code (about 6% of Si's, and 10% of H's). ", "in_order": [{"state": "the surface before the step", "is": "a minimum", "bonded_neighbours_Å": {"Ga49": "As43 2.41, As59 2.42, As55 2.42", "As56": "Ga52 2.42, Ga50 2.42, Ga39 2.47"}, "bader_charges_e": {"Ga49": 0.65, "As56": -0.6}, "gap_eV": {"r²SCAN+rVV10": 1.68, "HSE06-D3(BJ)": 2.02}, "band_edges_from_the_vacuum_eV": {"r²SCAN+rVV10": {"highest_filled": -5.55, "lowest_empty": -3.87}, "HSE06-D3(BJ)": {"highest_filled": -5.7, "lowest_empty": -3.68}}, "dipole_e_Å": 0.0}, {"state": "the arriving gas", "is": "a molecule of HF", "lengths_Å": {"F61–H62": 0.92}, "stiff_vibrations_per_cm": [4055], "bonded_neighbours_Å": {"F61": "H62 0.92", "H62": "F61 0.92"}, "bader_charges_e": {"F61": -0.77, "H62": 0.77}, "homo_lumo_gap_eV": {"r²SCAN+rVV10": 9.72, "HSE06-D3(BJ)": 10.73}}, {"state": "the path's start", "is": "a minimum", "energy_eV": -0.58, "lengths_Å": {"F61–H62": 0.96, "Ga49–F61": 2.32, "As56–H62": 2.32}, "stiff_vibrations_per_cm": [3146], "bonded_neighbours_Å": {"Ga49": "F61 2.32, As43 2.42, As55 2.43, As59 2.45", "As56": "Ga50 2.42, Ga52 2.44, Ga39 2.48", "F61": "H62 0.96, Ga49 2.32", "H62": "F61 0.96"}, "bader_charges_e": {"Ga49": 0.78, "As56": -0.71, "F61": -0.81, "H62": 0.73, "sum over the atoms from the gas": -0.08}, "gap_eV": {"r²SCAN+rVV10": 1.7, "HSE06-D3(BJ)": 2.04}, "dipole_e_Å": -0.02}, {"state": "the saddle", "is": "a saddle", "energy_eV": -0.25, "lengths_Å": {"F61–H62": 1.33, "Ga49–F61": 1.98, "As56–H62": 1.71}, "imaginary_wavenumber_per_cm": 805, "bonded_neighbours_Å": {"Ga49": "F61 1.98, As43 2.43, As55 2.45, As59 2.51", "As56": "H62 1.71, Ga50 2.43, Ga52 2.48, Ga39 2.48", "F61": "Ga49 1.98", "H62": "As56 1.71"}, "bader_charges_e": {"Ga49": 0.94, "As56": -0.61, "F61": -0.73, "H62": 0.31, "sum over the atoms from the gas": -0.43}, "gap_eV": {"r²SCAN+rVV10": 1.68, "HSE06-D3(BJ)": 2.03}, "dipole_e_Å": -0.06}, {"state": "the path's end", "is": "a minimum", "energy_eV": -0.69, "lengths_Å": {"F61–H62": 2.9, "Ga49–F61": 1.81, "As56–H62": 1.51}, "stiff_vibrations_per_cm": [2204], "bonded_neighbours_Å": {"Ga49": "F61 1.81, As55 2.47, As43 2.47, As59 2.48", "As56": "H62 1.51, Ga52 2.46, Ga50 2.46, Ga39 2.50", "F61": "Ga49 1.81", "H62": "As56 1.51"}, "bader_charges_e": {"Ga49": 1.05, "As56": -0.3, "F61": -0.76, "H62": -0.15, "sum over the atoms from the gas": -0.91}, "gap_eV": {"r²SCAN+rVV10": 1.66, "HSE06-D3(BJ)": 2.02}, "dipole_e_Å": -0.16}]}, "structures": {"about": "Positions in Å of the reacting groups and the atoms that hold them, with the vacuum along +z. The minima and saddles are r²SCAN+rVV10's. The slab is periodic in its plane, so two bonded atoms may be printed a cell apart.", "the path's start": "Ga39 5.97 -2.85 12.24; As43 3.99 -1.43 12.19; Ga49 4.04 0.26 13.92; Ga50 3.93 -5.26 13.78; Ga52 7.99 -5.22 13.82; As55 6.00 1.58 14.47; As56 5.93 -4.06 14.41; As59 2.03 1.53 14.50; F61 4.45 -1.36 15.53; H62 4.96 -2.14 15.27", "the saddle": "Ga39 5.96 -2.82 12.12; As43 3.98 -1.42 12.14; Ga49 4.17 0.02 14.08; Ga50 3.82 -5.27 13.78; Ga52 8.03 -5.19 13.84; As55 6.03 1.56 14.49; As56 5.87 -4.06 14.27; As59 2.13 1.42 14.53; F61 4.69 -1.48 15.26; H62 5.34 -2.60 14.98", "the path's end": "Ga39 5.94 -2.76 12.16; As43 3.97 -1.36 12.25; Ga49 4.02 0.13 14.22; Ga50 3.75 -5.37 13.79; Ga52 8.17 -5.36 13.79; As55 5.99 1.60 14.51; As56 5.96 -4.34 14.10; As59 2.03 1.58 14.51; F61 4.11 -1.14 15.50; H62 5.93 -3.38 15.27"}, "run_times": ["search for the step's paths with the learned potential PET-MAD and D3(BJ) (62 atoms): 448 s on 16 vCPUs (AMD EPYC).", "starts for a second search with the learned potential PET-MAD and D3(BJ) (62 atoms): 125 s on 8 vCPUs (AMD EPYC).", "searches for saddles and their ends with a learned potential, and not DFT (62 atoms): 26 s on one shared H100.", "single points on a second search's paths with the learned potential PET-MAD and D3(BJ) (62 atoms): 28 s on 4 vCPUs (AMD EPYC).", "r²SCAN+rVV10 relaxation in VASP, with the learned potential PET-MAD choosing the steps, 4 runs (60 to 62 atoms): 416 to 965 s each on 32 vCPUs (AMD EPYC, Intel Xeon).", "r²SCAN+rVV10 single point in VASP, after a rough start in RPBE, 7 runs (60 to 62 atoms): 289 to 1,254 s each on 32 vCPUs (AMD EPYC, Intel Xeon).", "r²SCAN+rVV10 relaxation of a molecule in VASP, with the learned potential PET-MAD choosing the steps (2 atoms): 112 s on 8 vCPUs (AMD EPYC).", "r²SCAN+rVV10 single point of a molecule in VASP, after a rough start in RPBE (2 atoms): 94 s on 8 vCPUs (AMD EPYC).", "r²SCAN+rVV10 search for saddles and their ends in VASP, with the learned potential PET-MAD choosing the steps (62 atoms): 7,647 s on 32 vCPUs (AMD EPYC).", "search for the lowest product with the learned potential PET-MAD and D3(BJ) (62 atoms): 148 s on 16 vCPUs (AMD EPYC).", "rev-vdW-DF2 single point in VASP, after a rough start in RPBE, 5 runs (60 to 62 atoms): 579 to 710 s each on 32 vCPUs (AMD EPYC, Intel Xeon).", "RPBE single point in VASP, after a rough start in RPBE, 5 runs (60 to 62 atoms): 275 to 525 s each on 32 vCPUs (AMD EPYC, Intel Xeon).", "HSE06-D3(BJ) single point in VASP, after a rough start in RPBE, 5 runs (60 to 62 atoms): 1,907 to 4,350 s each on 32 vCPUs (AMD EPYC).", "rev-vdW-DF2 single point of a molecule in VASP, after a rough start in RPBE (2 atoms): 34 s on 8 vCPUs (AMD EPYC).", "RPBE single point of a molecule in VASP, after a rough start in RPBE (2 atoms): 20 s on 8 vCPUs (AMD EPYC).", "HSE06-D3(BJ) single point of a molecule in VASP, after a rough start in RPBE (2 atoms): 30 s on 8 vCPUs (AMD EPYC).", "r²SCAN+rVV10 force constants by finite differences in VASP, 4 runs (60 to 62 atoms): 6,564 to 12,590 s each on 32 vCPUs (AMD EPYC).", "r²SCAN+rVV10 force constants by finite differences in VASP (2 atoms): 263 s on 8 vCPUs (AMD EPYC)."]}